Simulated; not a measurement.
{"formula": "Ca2BiIrO6", "space_group": "R-3", "property": "orbital make-up of the electronic states", "method": {"name": "r²SCAN, with Löwdin's projections of the states", "program": "our DFT code", "known_error": "In our tests on 61 crystals, our DFT code and VASP agreed within 0.05 eV on a centre and 1 point on a share nine times in ten, but another choice of orbitals often changes a share by 10 to 60% of itself, and typically moves a centre by 0.1 eV, or by 0.3 for an early metal's d and 0.7 for a metal's p."}, "notes": ["Our DFT code projects the states on free atoms' orbitals, made orthogonal by Löwdin's method, and our own script averages over energy, so counts and shares are approximate.", "A shell's centre is the mean energy of the middle 80% of its filled states, over all its element's atoms, and its marks are the means around their 10% and 90% points. Its count includes its share of the bonds, so a formally empty shell has one too.", "What a shell has below the lowest energy that is counted, as in the 2s bands of N, O and F, is left out, so its count can be short.", "Energies are from the valence-band top, and states are counted down to −12 eV, or −17 for Bi 6s. A shell may have gaps between its marks, so its centre is a mean and needn't be a level. Weight in a distant band can pull a mark far out, and the centre too.", "The shares of the highest filled and the lowest empty state are means over any states that are degenerate with them. Those within 0.3 eV can differ, since a flatter band nearby can outweigh that state.", "The rest of the states lies in shells that aren't named, such as most elements' outer s, or in no orbital, as between the atoms. Most metals' empty p shells aren't projected on, so their neighbours' counts and shares take in part of that weight.", "The empty d shell of Ca is projected on for the shares, and not for the counts.", "The d shell of Ca is wide enough to take in part of the neighbours' states, so its weight in the filled states can be too high.", "These states are calculated without spin–orbit coupling, which would split Bi 6p and Ir 5d, and could mix or swap the make-up of the band edges.", "The remaining notes are on the crystal's structure and ground state.", "The magnetic orders were compared without spin–orbit coupling, which is strong on Ir, and can change which is lowest.", "r²SCAN can choose the wrong magnetic order, or give one to a crystal that really has none."], "caution": "The crystal's structure or ground state is in some doubt; see the notes after the results.", "values": {"filled_shells": {"Bi 6s": {"electrons_per_atom": 1.7, "centre_eV": -9.13, "lower_mark_eV": -10.9, "upper_mark_eV": -1.3}, "Bi 6p": {"electrons_per_atom": 1.3, "centre_eV": -5.13, "lower_mark_eV": -7.1, "upper_mark_eV": -2.2}, "Ir 5d": {"electrons_per_atom": 6.4, "centre_eV": -4.43, "lower_mark_eV": -6.8, "upper_mark_eV": -0.5}, "O 2p": {"electrons_per_atom": 5.1, "centre_eV": -3.69, "lower_mark_eV": -6.5, "upper_mark_eV": -1.6}}, "shares_within_0.3_eV_of_the_valence_band_top_percent": {"Ir 5d": 49, "O 2p": 43, "Ca 3d": 2, "Bi 6p": 2, "Bi 6s": 1, "the rest": 3}, "shares_within_0.3_eV_of_the_conduction_band_bottom_percent": {"Ir 5d": 54, "O 2p": 38, "Bi 6p": 3, "Ca 3d": 2, "Bi 6s": 1, "the rest": 2}, "shares_of_the_highest_filled_state_percent": {"Ir 5d": 48, "O 2p": 48, "Ca 3d": 2, "the rest": 2}, "shares_of_the_lowest_empty_state_percent": {"Ir 5d": 61, "O 2p": 30, "Bi 6p": 4, "Ca 3d": 3, "the rest": 3}}, "structure": {"cell": {"a": 5.881, "c": 13.542}, "sites": [["Ca", "6c", 0, 0, 0.2749], ["Bi", "3a", 0, 0, 0], ["Ir", "3b", 0, 0, 0.5], ["O", "18f", 0.0329, 0.2898, 0.584]], "relaxed_in": "r²SCAN", "starting_structure": "a calculated one, made by putting other elements into a structure from the Materials Project or the Crystallography Open Database and relaxing it with the learned potential PET-OMat"}, "ground_state": {"method": "r²SCAN", "program": "our DFT code", "energy_above_hull_meV_per_atom": 100, "magnetic_order": "antiferromagnetic"}, "notes_on_the_results": {"notes": ["The remaining notes are on the crystal's structure and ground state.", "The Ir ions lie on a symmetry axis and, by a rough count from the net moment, may have their d level partly filled. Uniform strains that split it led to no clearly lower state, but no run started from a Jahn–Teller distortion that alternates from ion to ion. So r²SCAN could have missed a gap that needs such a distortion, or an order of the orbitals or charges.", "Without a U, the gap in r²SCAN of a compound with moments on an open d shell can be several times too narrow.", "Spin–orbit coupling takes the ground state's largest spin moment from 0.77 to 0.53 μB."]}, "run_times": {"this_property": ["Our DFT code, r²SCAN single point with density of states, 2 runs (20 atoms, 7×7×7 k-mesh, 11×11×11 k-mesh for the density of states, spin-polarised): 2.5 to 2.9 min each on 16 vCPUs (Intel Xeon).", "Of these, the runs added for the analysis of the shells (methods run: r²SCAN) used 46 vCPU-minutes.", "Of these, the runs added for the analysis of the band edges (methods run: r²SCAN) used 40 vCPU-minutes.", "A calculation may also rest on runs that weren't added for it."]}}